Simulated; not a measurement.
{"material": "Sc₃CoC₄ on AlN(000-1)", "family": "contacts to nitride semiconductors", "design": {"semiconductor": "AlN", "face": "(000-1)", "contact": "Sc3CoC4"}, "name": "Sc₃CoC₄ on AlN(000-1)", "semiconductor": "AlN", "semiconductor_face": "(000-1)", "contact": "Sc3CoC4", "contact_structure": "relaxed from COD 4109719", "contact_space_group": "Immm", "spin": "none, so any magnetic order is left out", "terminating_element": null, "segregated_element": null, "method": "Periodic cells of alternating semiconductor and contact, each with two interfaces and its own orientation of the contact, which takes the strain. The learned potential PET-MAD chose each cell's endings and arrangement. Our DFT code then relaxed all but the semiconductor's middle in r²SCAN (PAW, 480 eV). A barrier joins r²SCAN's Fermi level to the bulk's HSE06 band edges through the electrostatic potential in that middle, with spin–orbit coupling in the valence edge. It is the named face's, and the interface energy is the mean of that face's and the opposite one's. The interface energy is against the bulk semiconductor and the strained contact, whose strain energy is the learned potential's, at the chemical potentials given, which are in the middle of any range that is left free, and against the pure element for any added atoms. That with no reservoir has each cell at the potentials that favour it least, of those that the two crystals allow. A relaxation has settled once its forces are under 0.12 eV/Å and the next step promises under 0.03 eV, or once they are under 0.35 eV/Å and two steps have gained under 0.03 eV.", "check_against_measurements": {"summary": "This method failed its comparison with measurements on such contacts. Against published electron barriers of 13 contacts on GaN and AlN, it was 1.16 eV off (root mean square), though studies of n-type and p-type layers differ by more than that among themselves. Within one study, the difference between two contacts was 1.00 eV off, which is worse than the 0.42 eV of predicting none. AlGaN₂, BN, most compounds and interface energies are unchecked. That comparison came before the search was made to favour stoichiometric faces, and a rerun of most of its cases was still worse than predicting none. The calculated gaps of GaN and AlN are 3.15 and 5.61 eV, against a measured 3.43 (Liu et al., MRS Proceedings) and 6.02 (Physical Review B 82, 075208, 2010). So these values are this method's, and aren't known to be a real contact's.", "properties": {}}, "notes": ["on this polar face the barrier is rough, as the potential's slope in the semiconductor's middle is followed in a straight line to the face", "every interface is clean and at 0 K; the search lets the outer 3 to 4 Å of each crystal mix, which for a reactive metal can take up most or all of the contact, as that may be only 11 Å thick", "the search is short and can miss the lowest arrangement, and the barriers have no image lowering or band bending", "the k-mesh is shifted to leave out the zone's centre, so states at a band's very edge aren't sampled; a negative barrier means that the Fermi level lies in the band, and its size is rough", "VASP supplied the band edges' small steps from the k-mesh to the true extrema, and the spin–orbit shift", "in choosing the cells, any more or less N than a stoichiometric face has was priced at whichever end of the semiconductor's range of chemical potentials favours it least", "the search could add or remove outer atoms, so the element that meets the contact needn't be the one that usually ends this face"], "electron_barrier_eV": 1.7, "hole_barrier_eV": 3.91, "hse06_band_gap_eV": 5.61, "interface_energy_J_per_m2": 1.87, "interface_energy_with_no_reservoir_J_per_m2": 2.48, "values_are": "means over the cells", "cells_without_a_result": 0, "barrier_standard_error_eV": 0.24, "barrier_standard_error_is": "from these cells' scatter", "chemical_potentials_against_the_elements_eV": {"Al": -1.63, "N": -1.63, "Sc": -0.54, "Co": -1.63, "C": -0.41}, "cells": [{"contact_face": "(001)", "contact_strains_percent": [1.6, -2.8], "area_angstrom2": 58.5, "formula": "C39Al63Co8N63Sc30", "electron_barrier_eV": 1.46, "hole_barrier_eV": 4.15, "interface_energy_J_per_m2": 1.82, "rough_electron_barrier_at_the_opposite_face_eV": 2.44, "k_mesh": [6, 4, 1], "largest_force_eV_per_angstrom": 0.12, "relaxation_settled": true, "thickest_mixed_layer_angstrom": 0.0, "contact_atoms": 77, "contact_atoms_over_3.6_angstrom_from_the_semiconductors": 52, "structure_from_the_learned_potential": {"lattice_angstrom": [[4.659, 2.69, 0.0], [-7.765, 8.069, 0.0], [1.401, -0.056, 37.627]], "species": ["C", "C", "C", "C", "C", "C", "C", "C", "Sc", "Sc", "Sc", "Sc", "Sc", "Sc", "Sc", "Sc", "C", "C", "C", "C", "C", "C", "C", "Al", "Al", "Al", "Al", "Al", "Al", "Al", "N", "N", "N", "N", "N", "N", "N", "Al", "Al", "Al", "Al", "Al", "Al", "Al", "N", "N", "N", "N", "N", "N", "N", "Al", "Al", "Al", "Al", "Al", "Al", "Al", "N", "N", "N", "N", "N", "N", "N", "Al", "Al", "Al", "Al", "Al", "Al", "Al", "N", "N", "N", "N", "N", "N", "N", "Al", "Al", "Al", "Al", "Al", "Al", "Al", "N", "N", "N", "N", "N", "N", "N", "Al", "Al", "Al", "Al", "Al", "Al", "Al", "N", "N", "N", "N", "N", "N", "N", "Al", "Al", "Al", "Al", "Al", "Al", "Al", "N", "N", "N", "N", "N", "N", "N", "Al", "Al", "Al", "Al", "Al", "Al", "Al", "N", "N", "N", "N", "N", "N", "N", "Al", "Al", "Al", "Al", "Al", "Al", "Al", "N", "N", "N", "N", "N", "N", "N", "Sc", "Sc", "Sc", "Sc", "Sc", "Sc", "C", "C", "C", "C", "C", "C", "C", "C", "Co", "Co", "Co", "Co", "Sc", "Sc", "Sc", "Sc", "C", "C", "C", "C", "C", "C", "C", "C", "Sc", "Sc", "Sc", "Sc", "Sc", "Sc", "Sc", "Sc", "C", "C", "C", "C", "C", "C", "C", "C", "Co", "Co", "Co", "Co", "Sc", "Sc", "Sc", "Sc"], "cartesian_positions_angstrom": [[2.867, 2.55, -15.213], [-0.337, 3.917, -15.18], [-5.448, 9.278, -15.191], [0.737, 6.5, -15.168], [-2.46, 7.844, -15.163], [-0.752, 2.536, -15.176], [-1.924, 9.181, -15.17], [-3.485, 5.182, -15.153], [0.301, 0.499, -14.538], [-4.579, 7.2, -14.485], [1.825, 4.519, -14.466], [-1.408, 5.915, -14.395], [2.772, 2.059, -12.984], [-0.577, 3.367, -12.937], [-3.603, 4.336, -12.9], [-2.435, 8.314, -12.867], [-6.072, 7.874, -12.479], [-7.428, 7.918, -12.318], [-4.724, 7.965, -12.288], [2.452, 4.83, -12.279], [1.496, 3.796, -12.223], [-2.061, 5.658, -12.169], [-0.992, 6.643, -12.062], [-0.116, 5.475, -10.286], [-1.657, 2.63, -10.288], [-7.72, 8.069, -10.285], [1.5, 2.803, -10.274], [-4.619, 8.058, -10.253], [-3.0, 5.408, -10.206], [-1.424, 7.94, -10.114], [-0.114, 3.626, -9.756], [-3.011, 8.932, -9.743], [1.579, 0.956, -9.74], [-3.168, 3.585, -9.708], [-4.598, 6.27, -9.668], [3.124, 3.554, -9.679], [-1.557, 6.25, -9.434], [1.561, 0.92, -7.792], [-0.037, 3.597, -7.776], [-3.076, 8.966, -7.768], [-3.132, 3.579, -7.745], [3.11, 3.579, -7.764], [-4.637, 6.278, -7.724], [-1.556, 6.26, -7.598], [-4.646, 8.088, -7.214], [1.534, 2.703, -7.218], [-7.747, 8.07, -7.214], [-1.567, 2.686, -7.2], [-1.541, 8.09, -7.152], [0.013, 5.354, -7.135], [-3.127, 5.354, -7.126], [-4.657, 8.08, -5.278], [-3.116, 5.369, -5.232], [-1.551, 8.085, -5.245], [-1.554, 2.685, -5.274], [0.013, 5.364, -5.239], [0.005, 0.003, -5.283], [1.548, 2.69, -5.285], [1.553, 0.899, -4.702], [-4.659, 6.29, -4.682], [-3.11, 8.973, -4.691], [-3.1, 3.577, -4.674], [-1.55, 6.277, -4.694], [3.104, 3.581, -4.705], [-0.002, 3.572, -4.685], [1.553, 0.897, -2.781], [-4.659, 6.276, -2.781], [-3.106, 8.966, -2.781], [-3.106, 3.586, -2.781], [-1.553, 6.276, -2.781], [3.106, 3.586, -2.781], [0.0, 3.586, -2.781], [-4.659, 8.069, -2.193], [-3.106, 5.38, -2.193], [-1.553, 8.069, -2.193], [-1.553, 2.69, -2.193], [0.0, 5.38, -2.193], [0.0, 0.0, -2.193], [1.553, 2.69, -2.193], [-4.659, 8.069, -0.294], [-3.106, 5.38, -0.294], [-1.553, 8.069, -0.294], [-1.553, 2.69, -0.294], [0.0, 5.38, -0.294], [0.0, 0.0, -0.294], [1.553, 2.69, -0.294], [1.553, 0.897, 0.294], [-4.659, 6.276, 0.294], [-3.106, 8.966, 0.294], [-3.106, 3.586, 0.294], [-1.553, 6.276, 0.294], [3.106, 3.586, 0.294], [0.0, 3.586, 0.294], [1.553, 0.897, 2.193], [-4.659, 6.276, 2.193], [-3.106, 8.966, 2.193], [-3.106, 3.586, 2.193], [-1.553, 6.276, 2.193], [3.106, 3.586, 2.193], [0.0, 3.586, 2.193], [-4.659, 8.069, 2.781], [-3.106, 5.38, 2.781], [-1.553, 8.069, 2.781], [-1.553, 2.69, 2.781], [0.0, 5.38, 2.781], [0.0, 0.0, 2.781], [1.553, 2.69, 2.781], [-4.662, 8.071, 4.662], [-3.103, 5.373, 4.668], [-1.554, 8.065, 4.665], [-1.549, 2.693, 4.667], [0.002, 5.379, 4.667], [0.001, 0.002, 4.664], [1.554, 2.696, 4.669], [1.551, 0.901, 5.282], [-4.657, 6.273, 5.275], [-3.107, 8.963, 5.275], [-3.106, 3.579, 5.3], [-1.552, 6.27, 5.297], [3.109, 3.593, 5.283], [-0.001, 3.592, 5.298], [-4.657, 6.274, 7.138], [-3.119, 8.964, 7.143], [1.54, 0.909, 7.155], [3.117, 3.601, 7.157], [-1.553, 6.263, 7.174], [-3.102, 3.564, 7.177], [0.008, 3.6, 7.177], [-1.552, 8.072, 7.767], [-4.675, 8.062, 7.765], [-3.113, 10.746, 7.772], [1.57, 2.714, 7.778], [-3.118, 5.359, 7.792], [-1.531, 2.699, 7.826], [-0.005, 5.386, 7.853], [-1.52, 8.113, 9.605], [-4.785, 8.118, 9.621], [-3.135, 5.266, 9.641], [1.625, 2.716, 9.645], [-3.112, 10.733, 9.644], [-1.477, 2.707, 9.709], [-0.027, 5.396, 9.745], [1.487, 0.948, 10.254], [-3.158, 8.929, 10.321], [-1.625, 6.289, 10.341], [-4.67, 6.285, 10.363], [3.166, 3.604, 10.396], [-3.059, 3.53, 10.409], [0.09, 3.586, 10.438], [-3.103, 7.177, 11.536], [0.228, 1.632, 11.991], [1.458, 4.567, 12.025], [-2.12, 4.468, 12.606], [-4.013, 9.838, 12.606], [-5.354, 5.786, 12.727], [-6.521, 7.894, 13.426], [-1.389, 2.485, 13.429], [0.405, 6.43, 13.478], [3.011, 3.751, 13.48], [-0.208, 5.165, 13.545], [-2.772, 7.887, 13.532], [1.853, 1.104, 13.546], [-3.344, 6.417, 13.537], [-2.339, 9.208, 14.952], [-3.771, 5.101, 14.968], [2.393, 2.427, 14.961], [-0.733, 3.827, 14.925], [-4.632, 7.8, 14.93], [-1.495, 6.52, 14.952], [0.031, 1.161, 15.008], [1.627, 5.098, 15.02], [-2.819, 7.836, 16.454], [0.316, 6.491, 16.443], [1.858, 1.107, 16.445], [-1.242, 2.468, 16.466], [-6.429, 7.827, 16.43], [-3.306, 6.483, 16.456], [2.9, 3.786, 16.474], [-0.209, 5.141, 16.449], [-3.846, 9.852, 17.216], [-5.393, 5.815, 17.211], [0.825, 3.132, 17.238], [-2.27, 4.469, 17.228], [-3.061, 7.155, 18.7], [0.042, 5.818, 18.698], [-6.16, 8.502, 18.685], [-1.5, 1.788, 18.704], [-4.089, 9.171, 19.463], [-0.988, 7.817, 19.467], [0.586, 2.449, 19.479], [-2.541, 3.79, 19.484], [-5.132, 6.487, 19.462], [-2.037, 5.146, 19.487], [4.2, 2.458, 19.463], [1.079, 3.812, 19.481], [-4.611, 7.828, 20.934], [-1.548, 6.464, 20.974], [0.114, 1.121, 20.942], [1.593, 5.153, 20.968], [-2.28, 9.164, 20.941], [-3.87, 5.114, 20.959], [2.419, 2.495, 20.942], [-0.726, 3.807, 20.967]]}, "structure_relaxed_in_r2scan": {"lattice_angstrom": [[4.659, 2.69, 0.0], [-7.765, 8.069, 0.0], [1.418, -0.08, 37.648]], "species": ["C", "C", "C", "C", "C", "C", "C", "C", "Sc", "Sc", "Sc", "Sc", "Sc", "Sc", "Sc", "Sc", "C", "C", "C", "C", "C", "C", "C", "Al", "Al", "Al", "Al", "Al", "Al", "Al", "N", "N", "N", "N", "N", "N", "N", "Al", "Al", "Al", "Al", "Al", "Al", "Al", "N", "N", "N", "N", "N", "N", "N", "Al", "Al", "Al", "Al", "Al", "Al", "Al", "N", "N", "N", "N", "N", "N", "N", "Al", "Al", "Al", "Al", "Al", "Al", "Al", "N", "N", "N", "N", "N", "N", "N", "Al", "Al", "Al", "Al", "Al", "Al", "Al", "N", "N", "N", "N", "N", "N", "N", "Al", "Al", "Al", "Al", "Al", "Al", "Al", "N", "N", "N", "N", "N", "N", "N", "Al", "Al", "Al", "Al", "Al", "Al", "Al", "N", "N", "N", "N", "N", "N", "N", "Al", "Al", "Al", "Al", "Al", "Al", "Al", "N", "N", "N", "N", "N", "N", "N", "Al", "Al", "Al", "Al", "Al", "Al", "Al", "N", "N", "N", "N", "N", "N", "N", "Sc", "Sc", "Sc", "Sc", "Sc", "Sc", "C", "C", "C", "C", "C", "C", "C", "C", "Co", "Co", "Co", "Co", "Sc", "Sc", "Sc", "Sc", "C", "C", "C", "C", "C", "C", "C", "C", "Sc", "Sc", "Sc", "Sc", "Sc", "Sc", "Sc", "Sc", "C", "C", "C", "C", "C", "C", "C", "C", "Co", "Co", "Co", "Co", "Sc", "Sc", "Sc", "Sc"], "cartesian_positions_angstrom": [[2.833, 2.568, -15.263], [-0.341, 3.929, -15.238], [-5.475, 9.294, -15.233], [0.713, 6.509, -15.21], [-2.457, 7.864, -15.204], [-0.79, 2.553, -15.229], [-1.901, 9.194, -15.201], [-3.469, 5.178, -15.182], [0.272, 0.515, -14.594], [-4.567, 7.221, -14.523], [1.79, 4.511, -14.473], [-1.411, 5.93, -14.396], [2.727, 2.068, -13.03], [-0.587, 3.248, -13.022], [-3.576, 4.379, -12.95], [-2.419, 8.388, -12.918], [-6.084, 7.936, -12.468], [-7.44, 8.019, -12.358], [-4.734, 7.947, -12.313], [2.395, 4.816, -12.286], [1.43, 3.77, -12.224], [-2.018, 5.668, -12.174], [-1.003, 6.763, -12.022], [-0.119, 5.478, -10.316], [-1.665, 2.637, -10.312], [-7.726, 8.078, -10.306], [1.496, 2.811, -10.301], [-4.622, 8.047, -10.276], [-2.99, 5.392, -10.234], [-1.417, 7.925, -10.199], [-0.113, 3.626, -9.729], [-3.018, 8.932, -9.758], [1.579, 0.956, -9.732], [-3.17, 3.574, -9.676], [-4.598, 6.261, -9.672], [3.124, 3.556, -9.671], [-1.563, 6.252, -9.433], [1.562, 0.917, -7.816], [-0.039, 3.6, -7.799], [-3.073, 8.962, -7.81], [-3.132, 3.576, -7.765], [3.108, 3.58, -7.783], [-4.638, 6.27, -7.76], [-1.556, 6.262, -7.622], [-4.643, 8.084, -7.212], [1.533, 2.7, -7.205], [-7.749, 8.067, -7.209], [-1.565, 2.684, -7.181], [-1.544, 8.091, -7.142], [0.01, 5.356, -7.121], [-3.127, 5.355, -7.118], [-4.655, 8.078, -5.294], [-3.118, 5.37, -5.243], [-1.552, 8.085, -5.257], [-1.555, 2.685, -5.282], [0.01, 5.365, -5.247], [0.004, -0.001, -5.297], [1.547, 2.69, -5.295], [1.554, 0.897, -4.692], [-4.659, 6.29, -4.669], [-3.11, 8.972, -4.679], [-3.101, 3.578, -4.66], [-1.552, 6.278, -4.677], [3.105, 3.58, -4.691], [-0.002, 3.573, -4.671], [1.553, 0.897, -2.781], [-4.659, 6.276, -2.781], [-3.106, 8.966, -2.781], [-3.106, 3.586, -2.781], [-1.553, 6.276, -2.781], [3.106, 3.586, -2.781], [0.0, 3.586, -2.781], [-4.659, 8.069, -2.193], [-3.106, 5.38, -2.193], [-1.553, 8.069, -2.193], [-1.553, 2.69, -2.193], [0.0, 5.38, -2.193], [0.0, 0.0, -2.193], [1.553, 2.69, -2.193], [-4.659, 8.069, -0.294], [-3.106, 5.38, -0.294], [-1.553, 8.069, -0.294], [-1.553, 2.69, -0.294], [0.0, 5.38, -0.294], [0.0, 0.0, -0.294], [1.553, 2.69, -0.294], [1.553, 0.897, 0.294], [-4.659, 6.276, 0.294], [-3.106, 8.966, 0.294], [-3.106, 3.586, 0.294], [-1.553, 6.276, 0.294], [3.106, 3.586, 0.294], [0.0, 3.586, 0.294], [1.553, 0.897, 2.193], [-4.659, 6.276, 2.193], [-3.106, 8.966, 2.193], [-3.106, 3.586, 2.193], [-1.553, 6.276, 2.193], [3.106, 3.586, 2.193], [0.0, 3.586, 2.193], [-4.659, 8.069, 2.781], [-3.106, 5.38, 2.781], [-1.553, 8.069, 2.781], [-1.553, 2.69, 2.781], [0.0, 5.38, 2.781], [0.0, 0.0, 2.781], [1.553, 2.69, 2.781], [-4.664, 8.07, 4.674], [-3.103, 5.373, 4.68], [-1.554, 8.064, 4.676], [-1.55, 2.693, 4.679], [0.0, 5.38, 4.679], [-0.0, 0.002, 4.677], [1.554, 2.695, 4.683], [1.55, 0.9, 5.27], [-4.657, 6.272, 5.261], [-3.107, 8.961, 5.261], [-3.106, 3.58, 5.286], [-1.553, 6.272, 5.286], [3.11, 3.594, 5.268], [-0.001, 3.594, 5.28], [-4.656, 6.275, 7.145], [-3.119, 8.963, 7.15], [1.538, 0.907, 7.17], [3.116, 3.601, 7.165], [-1.552, 6.265, 7.186], [-3.101, 3.564, 7.187], [0.007, 3.601, 7.182], [-1.551, 8.076, 7.74], [-4.672, 8.061, 7.736], [-3.116, 10.741, 7.74], [1.566, 2.713, 7.739], [-3.118, 5.362, 7.76], [-1.53, 2.7, 7.79], [-0.004, 5.385, 7.817], [-1.522, 8.117, 9.604], [-4.778, 8.115, 9.618], [-3.127, 5.268, 9.635], [1.616, 2.717, 9.633], [-3.122, 10.733, 9.64], [-1.479, 2.702, 9.709], [-0.021, 5.396, 9.74], [1.482, 0.944, 10.18], [-3.158, 8.922, 10.272], [-1.625, 6.301, 10.275], [-4.661, 6.286, 10.322], [3.156, 3.6, 10.317], [-3.06, 3.536, 10.348], [0.091, 3.59, 10.373], [-3.095, 7.171, 11.53], [0.263, 1.618, 12.029], [1.445, 4.568, 12.05], [-2.101, 4.444, 12.676], [-3.985, 9.839, 12.682], [-5.329, 5.761, 12.779], [-6.538, 7.867, 13.456], [-1.379, 2.47, 13.416], [0.43, 6.464, 13.502], [3.014, 3.741, 13.462], [-0.191, 5.179, 13.532], [-2.762, 7.856, 13.546], [1.862, 1.07, 13.536], [-3.329, 6.431, 13.553], [-2.295, 9.184, 14.973], [-3.795, 5.111, 15.002], [2.345, 2.422, 14.971], [-0.663, 3.815, 14.948], [-4.614, 7.804, 14.943], [-1.489, 6.487, 14.959], [0.024, 1.115, 15.003], [1.64, 5.13, 15.01], [-2.795, 7.83, 16.462], [0.327, 6.489, 16.458], [1.848, 1.084, 16.46], [-1.235, 2.457, 16.46], [-6.426, 7.812, 16.443], [-3.304, 6.478, 16.466], [2.905, 3.783, 16.467], [-0.18, 5.145, 16.465], [-3.842, 9.834, 17.222], [-5.381, 5.804, 17.231], [0.837, 3.119, 17.237], [-2.252, 4.466, 17.233], [-3.049, 7.143, 18.712], [0.058, 5.809, 18.716], [-6.156, 8.494, 18.706], [-1.496, 1.782, 18.705], [-4.083, 9.161, 19.472], [-0.984, 7.814, 19.484], [0.579, 2.445, 19.474], [-2.535, 3.79, 19.484], [-5.121, 6.479, 19.484], [-2.016, 5.14, 19.49], [4.206, 2.445, 19.466], [1.091, 3.803, 19.474], [-4.599, 7.819, 20.941], [-1.529, 6.459, 20.976], [0.094, 1.115, 20.933], [1.596, 5.146, 20.963], [-2.273, 9.157, 20.946], [-3.842, 5.1, 20.965], [2.406, 2.487, 20.935], [-0.722, 3.789, 20.964]]}}, {"contact_face": "(001)", "contact_strains_percent": [1.4, 0.1], "area_angstrom2": 75.2, "formula": "C50Al81Co10N81Sc40", "electron_barrier_eV": 1.94, "hole_barrier_eV": 3.67, "interface_energy_J_per_m2": 1.91, "rough_electron_barrier_at_the_opposite_face_eV": 2.57, "k_mesh": [4, 4, 1], "largest_force_eV_per_angstrom": 0.096, "relaxation_settled": true, "thickest_mixed_layer_angstrom": 0.0, "contact_atoms": 100, "contact_atoms_over_3.6_angstrom_from_the_semiconductors": 75, "structure_from_the_learned_potential": {"lattice_angstrom": [[6.212, 5.38, 0.0], [-4.659, 8.069, 0.0], [-0.553, 3.496, 38.183]], "species": ["C", "C", "C", "C", "C", "C", "C", "C", "C", "C", "Sc", "Sc", "Sc", "Sc", "Sc", "Sc", "Sc", "Sc", "Sc", "Sc", "C", "C", "C", "C", "C", "C", "C", "C", "C", "C", "Al", "Al", "Al", "Al", "Al", "Al", "Al", "Al", "Al", "N", "N", "N", "N", "N", "N", "N", "N", "N", "Al", "Al", "Al", "Al", "Al", "Al", "Al", "Al", "Al", "N", "N", "N", "N", "N", "N", "N", "N", "N", "Al", "Al", "Al", "Al", "Al", "Al", "Al", "Al", "Al", "N", "N", "N", "N", "N", "N", "N", "N", "N", "Al", "Al", "Al", "Al", "Al", "Al", "Al", "Al", "Al", "N", "N", "N", "N", "N", "N", "N", "N", "N", "Al", "Al", "Al", "Al", "Al", "Al", "Al", "Al", "Al", "N", "N", "N", "N", "N", "N", "N", "N", "N", "Al", "Al", "Al", "Al", "Al", "Al", "Al", "Al", "Al", "N", "N", "N", "N", "N", "N", "N", "N", "N", "Al", "Al", "Al", "Al", "Al", "Al", "Al", "Al", "Al", "N", "N", "N", "N", "N", "N", "N", "N", "N", "Al", "Al", "Al", "Al", "Al", "Al", "Al", "Al", "Al", "N", "N", "N", "N", "N", "N", "N", "N", "N", "Al", "Al", "Al", "Al", "Al", "Al", "Al", "Al", "Al", "N", "N", "N", "N", "N", "N", "N", "N", "N", "Sc", "Sc", "Sc", "Sc", "Sc", "Sc", "Sc", "Sc", "Sc", "Sc", "C", "C", "C", "C", "C", "C", "C", "C", "C", "C", "Co", "Co", "Co", "Co", "Co", "Sc", "Sc", "Sc", "Sc", "Sc", "C", "C", "C", "C", "C", "C", "C", "C", "C", "C", "Sc", "Sc", "Sc", "Sc", "Sc", "Sc", "Sc", "Sc", "Sc", "Sc", "C", "C", "C", "C", "C", "C", "C", "C", "C", "C", "Co", "Co", "Co", "Co", "Co", "Sc", "Sc", "Sc", "Sc", "Sc"], "cartesian_positions_angstrom": [[-1.765, 9.606, -15.196], [-0.705, 2.443, -15.186], [2.721, 2.97, -15.186], [-0.542, 1.005, -15.187], [1.488, 11.578, -15.18], [-1.312, 6.724, -15.179], [-1.148, 5.302, -15.174], [1.63, 10.138, -15.164], [2.278, 5.829, -15.155], [2.096, 7.259, -15.147], [-3.26, 7.909, -14.529], [0.156, 8.409, -14.458], [3.564, 8.982, -14.446], [0.784, 4.139, -14.453], [4.21, 4.641, -14.431], [-0.625, 1.766, -12.962], [-1.888, 10.268, -12.957], [1.653, 10.944, -12.93], [2.182, 6.504, -12.88], [-1.247, 6.043, -12.859], [-3.055, 7.217, -12.34], [-4.012, 8.126, -12.318], [-0.672, 8.461, -12.274], [3.292, 9.626, -12.263], [1.088, 3.448, -12.24], [0.39, 4.612, -12.243], [-0.307, 11.802, -12.235], [3.985, 8.454, -12.229], [3.616, 4.866, -12.224], [0.506, 7.804, -12.227], [-1.505, 8.141, -10.33], [3.121, 10.675, -10.312], [-4.582, 8.084, -10.299], [0.048, 5.291, -10.259], [1.475, 8.069, -10.224], [-0.048, 10.824, -10.224], [3.164, 5.322, -10.229], [1.479, 2.748, -10.197], [4.562, 8.087, -10.2], [-1.511, 6.275, -9.816], [1.584, 11.654, -9.753], [1.588, 6.246, -9.719], [4.704, 6.266, -9.714], [-3.064, 9.004, -9.697], [-0.001, 9.032, -9.621], [3.059, 3.581, -9.6], [3.028, 8.939, -9.582], [-0.079, 3.559, -9.586], [-1.542, 6.28, -7.803], [1.568, 11.655, -7.779], [-3.091, 8.976, -7.764], [4.672, 6.274, -7.754], [1.562, 6.272, -7.75], [-0.001, 8.984, -7.729], [3.083, 8.957, -7.705], [3.095, 3.582, -7.704], [-0.026, 3.574, -7.7], [-4.645, 8.066, -7.206], [-1.553, 8.06, -7.196], [-3.091, 5.392, -7.197], [-0.0, 5.387, -7.194], [3.114, 5.386, -7.18], [0.016, 10.778, -7.168], [1.532, 8.054, -7.158], [1.543, 2.683, -7.153], [4.64, 8.051, -7.152], [-3.099, 5.387, -5.274], [-1.554, 8.065, -5.275], [0.009, 10.764, -5.259], [-1.558, 2.683, -5.252], [-0.002, 5.385, -5.27], [1.546, 8.064, -5.255], [0.006, -0.003, -5.277], [1.551, 2.684, -5.252], [3.109, 5.383, -5.262], [1.56, 11.658, -4.688], [-3.106, 8.96, -4.688], [3.107, 3.587, -4.689], [3.101, 8.97, -4.69], [-1.551, 6.277, -4.687], [-0.006, 8.967, -4.689], [4.664, 6.269, -4.685], [-0.004, 3.589, -4.69], [1.553, 6.272, -4.685], [1.553, 11.656, -2.781], [-3.106, 8.966, -2.781], [3.106, 3.586, -2.781], [3.106, 8.966, -2.781], [-1.553, 6.276, -2.781], [0.0, 8.966, -2.781], [4.659, 6.276, -2.781], [0.0, 3.586, -2.781], [1.553, 6.276, -2.781], [-3.106, 5.38, -2.193], [-1.553, 8.069, -2.193], [0.0, 10.759, -2.193], [-1.553, 2.69, -2.193], [0.0, 5.38, -2.193], [1.553, 8.069, -2.193], [0.0, 0.0, -2.193], [1.553, 2.69, -2.193], [3.106, 5.38, -2.193], [-3.106, 5.38, -0.294], [-1.553, 8.069, -0.294], [0.0, 10.759, -0.294], [-1.553, 2.69, -0.294], [0.0, 5.38, -0.294], [1.553, 8.069, -0.294], [0.0, 0.0, -0.294], [1.553, 2.69, -0.294], [3.106, 5.38, -0.294], [1.553, 11.656, 0.294], [-3.106, 8.966, 0.294], [3.106, 3.586, 0.294], [3.106, 8.966, 0.294], [-1.553, 6.276, 0.294], [0.0, 8.966, 0.294], [4.659, 6.276, 0.294], [0.0, 3.586, 0.294], [1.553, 6.276, 0.294], [1.553, 11.656, 2.193], [-3.106, 8.966, 2.193], [3.106, 3.586, 2.193], [3.106, 8.966, 2.193], [-1.553, 6.276, 2.193], [0.0, 8.966, 2.193], [4.659, 6.276, 2.193], [0.0, 3.586, 2.193], [1.553, 6.276, 2.193], [-3.106, 5.38, 2.781], [-1.553, 8.069, 2.781], [0.0, 10.759, 2.781], [-1.553, 2.69, 2.781], [0.0, 5.38, 2.781], [1.553, 8.069, 2.781], [0.0, 0.0, 2.781], [1.553, 2.69, 2.781], [3.106, 5.38, 2.781], [-3.106, 5.383, 4.666], [-1.554, 8.067, 4.664], [0.003, 10.762, 4.666], [-1.549, 2.69, 4.67], [0.0, 5.38, 4.662], [1.556, 8.071, 4.67], [-0.005, -0.005, 4.663], [1.557, 2.69, 4.669], [3.104, 5.378, 4.662], [1.554, 11.656, 5.303], [-3.114, 8.957, 5.275], [3.112, 3.59, 5.292], [3.111, 8.974, 5.283], [-1.553, 6.273, 5.291], [-0.004, 8.97, 5.277], [4.653, 6.269, 5.286], [0.006, 3.591, 5.282], [1.552, 6.271, 5.286], [-3.122, 8.944, 7.143], [-0.004, 8.97, 7.147], [0.016, 3.597, 7.156], [3.121, 8.98, 7.158], [4.64, 6.265, 7.16], [1.543, 6.271, 7.162], [3.119, 3.594, 7.169], [-1.556, 6.274, 7.168], [1.554, 11.66, 7.186], [1.56, 8.074, 7.729], [1.573, 2.666, 7.742], [-1.531, 2.679, 7.744], [-1.56, 8.068, 7.771], [0.006, 10.758, 7.814], [-3.105, 5.396, 7.833], [-0.011, 5.39, 7.824], [6.187, 5.383, 7.826], [3.086, 5.381, 7.837], [1.597, 8.104, 9.571], [1.604, 2.593, 9.579], [-1.458, 2.688, 9.59], [-1.55, 8.098, 9.627], [0.014, 10.683, 9.683], [6.135, 5.434, 9.706], [3.118, 10.722, 9.72], [-0.021, 5.383, 9.719], [3.02, 5.413, 9.731], [3.172, 8.93, 10.205], [0.081, 3.562, 10.228], [0.03, 8.907, 10.271], [-3.116, 8.907, 10.35], [3.083, 3.558, 10.37], [1.502, 6.363, 10.396], [4.586, 6.301, 10.437], [1.527, 11.676, 10.471], [-1.568, 6.333, 10.469], [-3.126, 7.204, 11.877], [0.19, 7.436, 11.9], [3.445, 7.781, 11.965], [4.428, 4.159, 11.994], [1.178, 3.51, 12.055], [1.617, 10.022, 13.437], [-1.211, 5.143, 13.461], [-0.516, 0.999, 13.543], [-1.747, 9.525, 13.525], [2.206, 5.76, 13.648], [-3.097, 6.36, 14.032], [-0.269, 11.247, 14.068], [3.54, 8.859, 14.074], [-3.278, 7.842, 14.064], [0.139, 8.338, 14.07], [0.26, 6.867, 14.126], [0.997, 2.617, 14.139], [4.206, 4.654, 14.16], [0.726, 4.074, 14.168], [3.759, 7.408, 14.178], [3.993, 6.02, 15.64], [3.335, 10.315, 15.551], [1.172, 1.177, 15.592], [0.497, 5.477, 15.623], [-0.061, 9.784, 15.557], [-0.86, 3.071, 15.634], [-1.497, 7.348, 15.575], [2.574, 3.596, 15.616], [1.929, 7.914, 15.607], [1.34, 12.2, 15.566], [3.747, 7.445, 17.078], [-3.086, 6.366, 17.049], [0.964, 2.603, 17.074], [0.318, 6.909, 17.062], [-0.272, 11.21, 17.055], [4.188, 4.582, 17.072], [3.535, 8.891, 17.064], [-3.284, 7.812, 17.054], [0.752, 4.048, 17.082], [0.12, 8.353, 17.053], [5.674, 6.281, 17.844], [-1.181, 5.21, 17.841], [-1.783, 9.509, 17.83], [2.245, 5.746, 17.832], [1.627, 10.052, 17.831], [3.642, 8.168, 19.302], [-3.19, 7.088, 19.299], [0.851, 3.325, 19.31], [0.228, 7.632, 19.3], [4.27, 3.86, 19.302], [-1.072, 4.49, 20.066], [-1.685, 8.79, 20.063], [2.354, 5.028, 20.062], [1.73, 9.328, 20.065], [5.769, 5.562, 20.068], [-0.649, 1.627, 20.067], [-1.277, 5.931, 20.066], [-1.884, 10.232, 20.063], [2.146, 6.468, 20.064], [1.528, 10.771, 20.067], [-0.87, 3.062, 21.527], [-1.481, 7.363, 21.532], [2.58, 3.597, 21.525], [1.953, 7.9, 21.538], [1.314, 12.198, 21.542], [0.534, 5.49, 21.518], [-0.072, 9.772, 21.519], [3.96, 6.015, 21.522], [3.326, 10.321, 21.533], [1.158, 1.165, 21.515]]}, "structure_relaxed_in_r2scan": {"lattice_angstrom": [[6.212, 5.38, 0.0], [-4.659, 8.069, 0.0], [-0.475, 3.559, 38.196]], "species": ["C", "C", "C", "C", "C", "C", "C", "C", "C", "C", "Sc", "Sc", "Sc", "Sc", "Sc", "Sc", "Sc", "Sc", "Sc", "Sc", "C", "C", "C", "C", "C", "C", "C", "C", "C", "C", "Al", "Al", "Al", "Al", "Al", "Al", "Al", "Al", "Al", "N", "N", "N", "N", "N", "N", "N", "N", "N", "Al", "Al", "Al", "Al", "Al", "Al", "Al", "Al", "Al", "N", "N", "N", "N", "N", "N", "N", "N", "N", "Al", "Al", "Al", "Al", "Al", "Al", "Al", "Al", "Al", "N", "N", "N", "N", "N", "N", "N", "N", "N", "Al", "Al", "Al", "Al", "Al", "Al", "Al", "Al", "Al", "N", "N", "N", "N", "N", "N", "N", "N", "N", "Al", "Al", "Al", "Al", "Al", "Al", "Al", "Al", "Al", "N", "N", "N", "N", "N", "N", "N", "N", "N", "Al", "Al", "Al", "Al", "Al", "Al", "Al", "Al", "Al", "N", "N", "N", "N", "N", "N", "N", "N", "N", "Al", "Al", "Al", "Al", "Al", "Al", "Al", "Al", "Al", "N", "N", "N", "N", "N", "N", "N", "N", "N", "Al", "Al", "Al", "Al", "Al", "Al", "Al", "Al", "Al", "N", "N", "N", "N", "N", "N", "N", "N", "N", "Al", "Al", "Al", "Al", "Al", "Al", "Al", "Al", "Al", "N", "N", "N", "N", "N", "N", "N", "N", "N", "Sc", "Sc", "Sc", "Sc", "Sc", "Sc", "Sc", "Sc", "Sc", "Sc", "C", "C", "C", "C", "C", "C", "C", "C", "C", "C", "Co", "Co", "Co", "Co", "Co", "Sc", "Sc", "Sc", "Sc", "Sc", "C", "C", "C", "C", "C", "C", "C", "C", "C", "C", "Sc", "Sc", "Sc", "Sc", "Sc", "Sc", "Sc", "Sc", "Sc", "Sc", "C", "C", "C", "C", "C", "C", "C", "C", "C", "C", "Co", "Co", "Co", "Co", "Co", "Sc", "Sc", "Sc", "Sc", "Sc"], "cartesian_positions_angstrom": [[-1.826, 9.58, -15.231], [-0.749, 2.417, -15.233], [2.673, 2.946, -15.237], [-0.594, 0.978, -15.225], [1.444, 11.561, -15.226], [-1.359, 6.689, -15.216], [-1.219, 5.259, -15.213], [1.574, 10.116, -15.197], [2.213, 5.786, -15.201], [2.047, 7.229, -15.196], [-3.313, 7.872, -14.53], [0.098, 8.371, -14.478], [3.506, 8.947, -14.46], [0.722, 4.095, -14.479], [4.15, 4.602, -14.451], [-0.644, 1.755, -13.009], [-1.912, 10.25, -13.014], [1.612, 10.925, -13.01], [2.127, 6.425, -12.97], [-1.291, 5.986, -12.946], [-3.044, 7.235, -12.319], [-3.994, 8.172, -12.333], [-0.634, 8.522, -12.278], [3.226, 9.629, -12.276], [1.073, 3.44, -12.26], [0.385, 4.627, -12.255], [-0.326, 11.78, -12.26], [3.986, 8.494, -12.232], [3.634, 4.888, -12.23], [0.52, 7.825, -12.232], [-1.517, 8.133, -10.366], [3.108, 10.696, -10.328], [-4.578, 8.101, -10.319], [0.055, 5.296, -10.265], [1.46, 8.063, -10.24], [-0.064, 10.83, -10.263], [3.168, 5.334, -10.242], [1.481, 2.746, -10.223], [4.561, 8.093, -10.211], [-1.51, 6.269, -9.789], [1.569, 11.668, -9.739], [1.588, 6.249, -9.691], [4.703, 6.274, -9.691], [-3.061, 9.005, -9.679], [-0.007, 9.035, -9.615], [3.051, 3.589, -9.593], [3.02, 8.942, -9.582], [-0.08, 3.559, -9.58], [-1.538, 6.278, -7.826], [1.563, 11.656, -7.804], [-3.086, 8.976, -7.78], [4.675, 6.275, -7.771], [1.565, 6.273, -7.765], [-0.002, 8.986, -7.747], [3.079, 8.959, -7.723], [3.095, 3.583, -7.721], [-0.022, 3.575, -7.713], [-4.642, 8.067, -7.195], [-1.55, 8.06, -7.186], [-3.093, 5.393, -7.194], [0.002, 5.385, -7.181], [3.117, 5.386, -7.166], [0.013, 10.778, -7.16], [1.532, 8.057, -7.149], [1.545, 2.686, -7.143], [4.639, 8.056, -7.146], [-3.101, 5.389, -5.285], [-1.554, 8.063, -5.282], [0.008, 10.766, -5.266], [-1.56, 2.684, -5.258], [-0.002, 5.386, -5.276], [1.544, 8.065, -5.261], [0.005, -0.002, -5.286], [1.551, 2.685, -5.256], [3.11, 5.383, -5.268], [1.561, 11.659, -4.68], [-3.104, 8.96, -4.68], [3.107, 3.588, -4.679], [3.1, 8.972, -4.682], [-1.552, 6.276, -4.679], [-0.006, 8.969, -4.68], [4.666, 6.271, -4.676], [-0.004, 3.59, -4.68], [1.554, 6.272, -4.676], [1.553, 11.656, -2.781], [-3.106, 8.966, -2.781], [3.106, 3.586, -2.781], [3.106, 8.966, -2.781], [-1.553, 6.276, -2.781], [0.0, 8.966, -2.781], [4.659, 6.276, -2.781], [0.0, 3.586, -2.781], [1.553, 6.276, -2.781], [-3.106, 5.38, -2.193], [-1.553, 8.069, -2.193], [0.0, 10.759, -2.193], [-1.553, 2.69, -2.193], [0.0, 5.38, -2.193], [1.553, 8.069, -2.193], [0.0, 0.0, -2.193], [1.553, 2.69, -2.193], [3.106, 5.38, -2.193], [-3.106, 5.38, -0.294], [-1.553, 8.069, -0.294], [0.0, 10.759, -0.294], [-1.553, 2.69, -0.294], [0.0, 5.38, -0.294], [1.553, 8.069, -0.294], [0.0, 0.0, -0.294], [1.553, 2.69, -0.294], [3.106, 5.38, -0.294], [1.553, 11.656, 0.294], [-3.106, 8.966, 0.294], [3.106, 3.586, 0.294], [3.106, 8.966, 0.294], [-1.553, 6.276, 0.294], [0.0, 8.966, 0.294], [4.659, 6.276, 0.294], [0.0, 3.586, 0.294], [1.553, 6.276, 0.294], [1.553, 11.656, 2.193], [-3.106, 8.966, 2.193], [3.106, 3.586, 2.193], [3.106, 8.966, 2.193], [-1.553, 6.276, 2.193], [0.0, 8.966, 2.193], [4.659, 6.276, 2.193], [0.0, 3.586, 2.193], [1.553, 6.276, 2.193], [-3.106, 5.38, 2.781], [-1.553, 8.069, 2.781], [0.0, 10.759, 2.781], [-1.553, 2.69, 2.781], [0.0, 5.38, 2.781], [1.553, 8.069, 2.781], [0.0, 0.0, 2.781], [1.553, 2.69, 2.781], [3.106, 5.38, 2.781], [-3.106, 5.381, 4.679], [-1.556, 8.067, 4.675], [0.004, 10.76, 4.68], [-1.552, 2.69, 4.685], [-0.001, 5.38, 4.678], [1.554, 8.072, 4.685], [-0.007, -0.004, 4.673], [1.555, 2.688, 4.685], [3.102, 5.379, 4.674], [1.555, 11.659, 5.286], [-3.115, 8.954, 5.266], [3.113, 3.59, 5.272], [3.11, 8.973, 5.276], [-1.555, 6.277, 5.273], [-0.007, 8.967, 5.27], [4.654, 6.268, 5.274], [0.004, 3.59, 5.271], [1.552, 6.274, 5.272], [-3.121, 8.944, 7.155], [-0.006, 8.968, 7.166], [0.012, 3.595, 7.174], [3.118, 8.979, 7.179], [4.639, 6.264, 7.169], [1.541, 6.275, 7.172], [3.122, 3.592, 7.172], [-1.558, 6.277, 7.172], [1.555, 11.659, 7.191], [1.556, 8.075, 7.719], [1.575, 2.666, 7.701], [-1.537, 2.674, 7.724], [-1.564, 8.069, 7.761], [0.009, 10.758, 7.775], [-3.105, 5.398, 7.794], [-0.015, 5.393, 7.772], [6.188, 5.383, 7.803], [3.086, 5.38, 7.797], [1.596, 8.097, 9.593], [1.604, 2.621, 9.56], [-1.461, 2.684, 9.599], [-1.558, 8.094, 9.653], [0.012, 10.705, 9.671], [6.137, 5.423, 9.718], [3.111, 10.747, 9.715], [-0.03, 5.388, 9.699], [3.016, 5.408, 9.722], [3.174, 8.951, 10.161], [0.087, 3.57, 10.132], [0.025, 8.933, 10.238], [-3.126, 8.942, 10.318], [3.092, 3.554, 10.285], [1.487, 6.34, 10.305], [4.578, 6.291, 10.39], [1.53, 11.663, 10.383], [-1.574, 6.314, 10.391], [-3.151, 7.27, 11.926], [0.196, 7.556, 11.933], [3.478, 7.97, 12.003], [4.416, 4.183, 11.994], [1.13, 3.502, 12.045], [1.641, 10.061, 13.466], [-1.193, 5.211, 13.476], [-0.505, 1.044, 13.492], [-1.725, 9.572, 13.509], [2.226, 5.815, 13.619], [-3.067, 6.407, 14.067], [-0.244, 11.292, 14.075], [3.549, 8.903, 14.127], [-3.266, 7.878, 14.092], [0.126, 8.367, 14.106], [0.296, 6.912, 14.149], [1.004, 2.649, 14.147], [4.221, 4.688, 14.159], [0.767, 4.107, 14.171], [3.771, 7.452, 14.194], [4.002, 6.045, 15.634], [3.347, 10.345, 15.572], [1.194, 1.202, 15.596], [0.524, 5.501, 15.619], [-0.042, 9.814, 15.574], [-0.832, 3.088, 15.612], [-1.475, 7.387, 15.575], [2.596, 3.628, 15.59], [1.951, 7.929, 15.61], [1.357, 12.242, 15.555], [3.774, 7.468, 17.062], [-3.062, 6.393, 17.036], [0.99, 2.626, 17.051], [0.343, 6.932, 17.051], [-0.253, 11.235, 17.038], [4.2, 4.605, 17.055], [3.558, 8.914, 17.055], [-3.266, 7.836, 17.044], [0.766, 4.069, 17.062], [0.146, 8.378, 17.047], [5.697, 6.308, 17.828], [-1.156, 5.233, 17.823], [-1.761, 9.538, 17.814], [2.27, 5.767, 17.82], [1.65, 10.081, 17.818], [3.666, 8.197, 19.292], [-3.164, 7.114, 19.292], [0.875, 3.353, 19.294], [0.252, 7.656, 19.289], [4.295, 3.886, 19.291], [-1.043, 4.517, 20.058], [-1.665, 8.82, 20.053], [2.38, 5.051, 20.053], [1.755, 9.355, 20.057], [5.795, 5.589, 20.057], [-0.624, 1.652, 20.052], [-1.253, 5.957, 20.056], [-1.861, 10.257, 20.05], [2.168, 6.49, 20.051], [1.545, 10.795, 20.058], [-0.841, 3.094, 21.514], [-1.469, 7.391, 21.515], [2.604, 3.623, 21.514], [1.968, 7.925, 21.514], [1.327, 12.223, 21.531], [0.565, 5.512, 21.51], [-0.048, 9.792, 21.518], [3.994, 6.05, 21.515], [3.35, 10.344, 21.531], [1.181, 1.197, 21.512]]}}], "notes_on_the_results": {"notes": ["the search could add or remove atoms at the chemical potentials given, as if from a reservoir, and the interface energy includes what that gained; had the two crystals been their only source, with pure elements left over, the same cells would give 2.48 J/m², or less if those elements reacted in turn"]}, "run_times": ["structure search with the learned potential PET-MAD, 4 runs (202 to 262 atoms): 810 to 1,440 s each on 16 vCPUs (AMD EPYC, Intel Xeon).", "r²SCAN relaxation in our DFT code, 2 runs (203 to 262 atoms): 891 to 1,049 s each on 16 vCPUs (AMD EPYC, Intel Xeon).", "r²SCAN single point in our DFT code (203 atoms): 1,615 s on 16 vCPUs (AMD EPYC).", "r²SCAN single point in our DFT code (262 atoms): 445 s on 16 vCPUs (Intel Xeon)."]}